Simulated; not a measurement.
{"material": "Li on AlGaAs₂(110)", "family": "semiconductors under one contact", "design": {"semiconductor": "AlGaAs2", "face": "(110)", "contact": "Li"}, "name": "Li on AlGaAs₂(110)", "semiconductor": "AlGaAs2", "semiconductor_face": "(110)", "contact": "Li", "contact_structure": "bcc", "contact_space_group": "Im-3m", "spin": "none, so any magnetic order is left out", "terminating_element": null, "segregated_element": null, "method": "Periodic cells of alternating semiconductor and contact, each with two interfaces and its own orientation of the contact, which takes the strain. The learned potential PET-MAD chose each cell's endings and arrangement. Our DFT code then relaxed all but the semiconductor's middle in r²SCAN (PAW, 480 eV). A barrier joins r²SCAN's Fermi level to the bulk's HSE06 band edges through the electrostatic potential in that middle, with spin–orbit coupling in the valence edge. It and the interface energy are means of the cell's two interfaces. The interface energy is against the bulk semiconductor and the strained contact, whose strain energy is the learned potential's, at the chemical potentials given, which are in the middle of any range that is left free, and against the pure element for any added atoms. That with no reservoir has each cell at the potentials that favour it least, of those that the two crystals allow with the difference between the two mixed elements held as given. A relaxation has settled once its forces are under 0.12 eV/Å and the next step promises under 0.03 eV, or once they are under 0.35 eV/Å and two steps have gained under 0.03 eV.", "check_against_measurements": {"summary": "The calculated electron barriers were compared with 84 published values, for cleanly laid metals and a few silicides on 16 semiconductors, and their difference between two semiconductors under one contact was 0.42 eV off (root mean square), or 0.38 eV without two partly finished cases. Diamond, SiC, GaN and ZnO were then set aside, as their barriers had been 0.6 to 1.2 eV off in separate checks of changing the contact, and on the other eleven it was 0.30 eV off, against 0.58 eV for predicting none, with barriers that were 0.16 eV too low on average, and nearly 0.4 eV on ZnS, ZnTe and CdTe. The difference between two contacts on one III–V crystal was worse than predicting none, and so was that between two nitrides or other such compounds on Si or Ge. On Ge, counting a later comparison, six of the seven contacts that were calculated under 0.35 eV measure 0.49 to 0.60. The ordered alloys, InAs, GaSb, AlSb, AlP, BP, BAs, BeTe, CdSe, the polar faces of CdS, compound contacts on any of these but Si and Ge, hole barriers, interface energies and the effect of changing the face are unchecked.", "properties": {"electron barrier": {"bar": "missed, with an error in a change of 0.42 eV, against a bar of 0.40 and 1.50 for predicting no change, once two partly finished cases are counted", "least_change_taken_as_resolved": "0.45 eV"}}, "failed": {"a barrier's change between two contacts on one III–V crystal": "an error in a change of 0.22 eV, against a bar of 0.40 and 0.17 for predicting no change", "a barrier's change between two nitrides or other such compounds on Si or Ge": "an error in a change of 0.36 eV, against a bar of 0.40 and 0.26 for predicting no change"}}, "notes": ["arsenic's chemical potential is against its layers as r²SCAN relaxed them, which lie much further apart than in grey arsenic", "every interface is clean and at 0 K; the search lets the outer 3 to 4 Å of each crystal mix, which for a reactive metal can take up most or all of the contact, as that may be only 11 Å thick", "the search is short and can miss the lowest arrangement, and the barriers have no image lowering or band bending", "the k-mesh is shifted to leave out the zone's centre, so states at a band's very edge aren't sampled; a negative barrier means that the Fermi level lies in the band, and its size is rough", "VASP supplied the band edges' small steps from the k-mesh to the true extrema, and the spin–orbit shift", "the two mixed elements' chemical potentials differ as the energies of formation of AlAs and GaAs do, or as nearly as the contact allows", "AlGaAs₂ is an ordered crystal, which stands for the alloy with equal parts", "a parent compound's calculated gap is 0.2 to 0.4 eV too narrow, so this crystal's is probably narrower than the real alloy's"], "caution": "Some of these results are doubtful; see the notes after them.", "electron_barrier_eV": 0.17, "hole_barrier_eV": 1.57, "hse06_band_gap_eV": 1.74, "interface_energy_J_per_m2": -2.39, "interface_energy_with_no_reservoir_J_per_m2": -2.04, "values_are": "means over the cells", "cells_without_a_result": 0, "barrier_standard_error_eV": 0.2, "barrier_standard_error_is": "from the difference between a cell's two interfaces", "chemical_potentials_against_the_elements_eV": {"Al": -0.79, "Ga": -0.45, "As": -0.45, "Li": 0.0}, "cells": [{"contact_face": "(100)", "contact_strains_percent": [-0.1, -5.8], "area_angstrom2": 68.3, "formula": "Al18As44Ga19Li42", "electron_barrier_eV": 0.06, "hole_barrier_eV": 1.68, "interface_energy_J_per_m2": -2.47, "depth_of_the_deepest_atom_whose_bonding_differs_from_the_bulks_angstrom": 6.0, "k_mesh": [4, 4, 1], "largest_force_eV_per_angstrom": 0.104, "relaxation_settled": true, "thickest_mixed_layer_angstrom": 6.1, "contact_atoms": 42, "contact_atoms_over_3.6_angstrom_from_the_semiconductors": 0, "structure_from_the_learned_potential": {"lattice_angstrom": [[4.015, 5.667, 0.0], [-8.029, 5.667, 0.0], [-1.986, 5.388, 35.978]], "species": ["Ga", "As", "As", "Li", "Li", "Li", "Li", "Li", "Li", "Li", "Li", "As", "Li", "As", "Li", "Li", "Al", "Li", "Al", "As", "As", "Al", "As", "As", "As", "As", "Ga", "Ga", "Ga", "Al", "Al", "Al", "As", "As", "As", "Ga", "As", "Ga", "As", "Ga", "As", "Al", "Al", "Al", "As", "As", "As", "Ga", "As", "Ga", "As", "Ga", "As", "Al", "Al", "Al", "As", "As", "As", "Ga", "As", "Ga", "As", "Ga", "As", "Al", "Al", "Al", "As", "As", "As", "Ga", "As", "Ga", "As", "Ga", "As", "As", "As", "As", "Al", "Li", "Al", "Al", "Ga", "Ga", "Li", "As", "As", "As", "Ga", "Li", "Li", "Li", "Li", "As", "Li", "Li", "Li", "Li", "Li", "Li", "As", "As", "As", "Li", "Li", "Li", "Li", "Li", "Li", "Li", "Li", "Li", "Li", "Li", "Li", "Li", "Li", "Li", "Li", "Li", "Li"], "cartesian_positions_angstrom": [[1.525, 4.966, -17.826], [-2.948, 3.918, -17.641], [-6.305, 5.695, -16.184], [-0.724, 0.753, -16.315], [-1.307, 3.91, -15.489], [0.785, 7.25, -16.424], [-3.218, 9.743, -14.523], [-4.76, 6.989, -14.291], [1.689, 4.615, -14.881], [0.56, 1.296, -14.118], [-4.07, 3.481, -14.462], [-2.154, 7.425, -14.544], [-0.074, 6.394, -13.774], [-1.92, 1.702, -14.274], [-5.986, 5.76, -12.116], [-2.287, 5.719, -12.651], [-5.996, 8.427, -12.245], [2.13, 5.778, -12.279], [-2.069, 8.452, -12.184], [-3.992, 9.965, -12.089], [-4.058, 4.188, -12.014], [-1.946, 2.874, -12.114], [0.015, 4.36, -12.225], [-6.009, 7.156, -10.024], [-2.021, 7.047, -10.131], [2.041, 7.108, -10.068], [-3.968, 11.336, -9.98], [-4.042, 5.644, -9.965], [0.016, 5.646, -10.082], [-6.024, 8.522, -7.99], [-2.015, 8.471, -8.05], [-1.994, 2.838, -8.017], [-4.004, 9.896, -8.023], [-4.022, 4.21, -8.012], [0.001, 4.259, -8.059], [-4.015, 5.667, -6.022], [-2.007, 7.089, -6.022], [4.015, 5.667, -6.022], [-6.022, 7.089, -6.022], [0.0, 5.667, -6.022], [-2.007, 1.422, -6.022], [-2.007, 8.5, -4.015], [2.007, 2.833, -4.015], [-2.007, 2.833, -4.015], [-4.015, 4.245, -4.015], [-4.015, 9.911, -4.015], [0.0, 4.245, -4.015], [-4.015, 5.667, -2.007], [-2.007, 7.089, -2.007], [4.015, 5.667, -2.007], [-6.022, 7.089, -2.007], [0.0, 5.667, -2.007], [-2.007, 1.422, -2.007], [-2.007, 8.5, 0.0], [-6.022, 8.5, 0.0], [-2.007, 2.833, 0.0], [-4.015, 4.245, 0.0], [-4.015, 9.911, 0.0], [0.0, 4.245, 0.0], [-4.015, 5.667, 2.007], [-2.007, 7.089, 2.007], [4.015, 5.667, 2.007], [-6.022, 7.089, 2.007], [0.0, 5.667, 2.007], [-2.007, 1.422, 2.007], [-2.007, 8.5, 4.015], [-6.022, 8.5, 4.015], [-2.007, 2.833, 4.015], [-4.015, 4.245, 4.015], [-4.015, 9.911, 4.015], [0.0, 4.245, 4.015], [-4.015, 5.667, 6.022], [-2.007, 7.089, 6.022], [4.015, 5.667, 6.022], [-6.022, 7.089, 6.022], [0.0, 5.667, 6.022], [-2.007, 1.422, 6.022], [-4.107, 4.278, 7.985], [0.011, 4.262, 8.098], [-3.979, 9.894, 8.16], [-2.102, 2.922, 8.054], [2.125, 5.78, 8.209], [-5.988, 8.374, 8.111], [-2.021, 8.423, 8.036], [-4.219, 5.396, 10.182], [-0.168, 5.802, 10.181], [-0.096, 3.025, 10.329], [-2.224, 7.048, 10.094], [1.819, 7.316, 10.191], [-6.05, 7.244, 10.325], [-2.939, 10.392, 10.551], [2.289, 4.429, 10.702], [-2.362, 3.98, 11.804], [-0.582, 8.66, 11.141], [-0.168, 0.941, 11.783], [0.091, 4.626, 12.395], [-3.951, 7.82, 11.712], [-4.951, 5.254, 12.727], [1.435, 6.858, 12.627], [-6.53, 8.13, 12.997], [-1.294, 3.249, 14.255], [-1.504, 6.728, 12.808], [0.076, 8.745, 13.76], [-4.372, 7.56, 14.321], [3.659, 6.469, 14.428], [-4.106, 9.954, 13.258], [-2.053, 8.267, 14.984], [0.723, 6.003, 14.739], [-6.025, 5.622, 15.255], [-3.345, 5.286, 15.056], [1.261, 2.467, 15.769], [0.966, 4.87, 17.617], [-4.622, 9.897, 15.841], [-1.486, 5.8, 17.249], [2.813, 7.134, 16.703], [-3.107, 11.173, 18.123], [0.254, 8.618, 16.296], [-1.976, 3.737, 18.606], [-7.497, 8.596, 19.246], [-4.404, 7.109, 16.969], [-0.079, 7.751, 18.974], [-5.582, 11.471, 19.603], [-2.46, 8.746, 17.861]]}, "structure_relaxed_in_r2scan": {"lattice_angstrom": [[4.015, 5.667, 0.0], [-8.029, 5.667, 0.0], [-1.93, 5.359, 35.923]], "species": ["Ga", "As", "As", "Li", "Li", "Li", "Li", "Li", "Li", "Li", "Li", "As", "Li", "As", "Li", "Li", "Al", "Li", "Al", "As", "As", "Al", "As", "As", "As", "As", "Ga", "Ga", "Ga", "Al", "Al", "Al", "As", "As", "As", "Ga", "As", "Ga", "As", "Ga", "As", "Al", "Al", "Al", "As", "As", "As", "Ga", "As", "Ga", "As", "Ga", "As", "Al", "Al", "Al", "As", "As", "As", "Ga", "As", "Ga", "As", "Ga", "As", "Al", "Al", "Al", "As", "As", "As", "Ga", "As", "Ga", "As", "Ga", "As", "As", "As", "As", "Al", "Li", "Al", "Al", "Ga", "Ga", "Li", "As", "As", "As", "Ga", "Li", "Li", "Li", "Li", "As", "Li", "Li", "Li", "Li", "Li", "Li", "As", "As", "As", "Li", "Li", "Li", "Li", "Li", "Li", "Li", "Li", "Li", "Li", "Li", "Li", "Li", "Li", "Li", "Li", "Li", "Li"], "cartesian_positions_angstrom": [[1.371, 5.007, -17.798], [-3.022, 3.952, -17.617], [-6.328, 5.736, -16.156], [-0.736, 0.768, -16.372], [-1.339, 3.889, -15.626], [0.74, 7.327, -16.422], [-3.375, 9.764, -14.574], [-4.83, 7.28, -14.496], [1.671, 4.623, -15.1], [0.573, 1.411, -14.229], [-4.141, 3.647, -14.54], [-2.178, 7.483, -14.492], [-0.084, 6.372, -13.873], [-1.925, 1.77, -14.274], [-5.933, 5.763, -12.311], [-2.328, 5.727, -12.699], [-5.994, 8.452, -12.272], [2.196, 5.791, -12.381], [-2.046, 8.448, -12.184], [-3.973, 9.937, -12.027], [-4.035, 4.162, -11.963], [-1.925, 2.888, -12.119], [0.037, 4.381, -12.19], [-6.007, 7.151, -10.037], [-2.013, 7.053, -10.105], [2.061, 7.108, -10.071], [-3.951, 11.322, -9.979], [-4.038, 5.644, -9.97], [0.027, 5.657, -10.076], [-6.017, 8.509, -8.013], [-2.013, 8.471, -8.06], [-1.985, 2.839, -8.036], [-4.002, 9.9, -8.001], [-4.018, 4.216, -8.002], [0.014, 4.264, -8.043], [-4.015, 5.667, -6.022], [-2.007, 7.089, -6.022], [4.015, 5.667, -6.022], [-6.022, 7.089, -6.022], [0.0, 5.667, -6.022], [-2.007, 1.422, -6.022], [-2.007, 8.5, -4.015], [2.007, 2.833, -4.015], [-2.007, 2.833, -4.015], [-4.015, 4.245, -4.015], [-4.015, 9.911, -4.015], [0.0, 4.245, -4.015], [-4.015, 5.667, -2.007], [-2.007, 7.089, -2.007], [4.015, 5.667, -2.007], [-6.022, 7.089, -2.007], [0.0, 5.667, -2.007], [-2.007, 1.422, -2.007], [-2.007, 8.5, 0.0], [-6.022, 8.5, 0.0], [-2.007, 2.833, 0.0], [-4.015, 4.245, 0.0], [-4.015, 9.911, 0.0], [0.0, 4.245, 0.0], [-4.015, 5.667, 2.007], [-2.007, 7.089, 2.007], [4.015, 5.667, 2.007], [-6.022, 7.089, 2.007], [0.0, 5.667, 2.007], [-2.007, 1.422, 2.007], [-2.007, 8.5, 4.015], [-6.022, 8.5, 4.015], [-2.007, 2.833, 4.015], [-4.015, 4.245, 4.015], [-4.015, 9.911, 4.015], [0.0, 4.245, 4.015], [-4.015, 5.667, 6.022], [-2.007, 7.089, 6.022], [4.015, 5.667, 6.022], [-6.022, 7.089, 6.022], [0.0, 5.667, 6.022], [-2.007, 1.422, 6.022], [-4.084, 4.314, 7.994], [0.036, 4.257, 8.074], [-4.003, 9.872, 8.081], [-2.095, 2.949, 8.051], [2.154, 5.795, 8.261], [-5.986, 8.364, 8.131], [-1.998, 8.473, 8.046], [-4.26, 5.403, 10.233], [-0.162, 5.843, 10.175], [-0.108, 3.064, 10.379], [-2.218, 7.067, 10.017], [1.813, 7.365, 10.169], [-6.073, 7.268, 10.325], [-2.898, 10.198, 10.478], [2.298, 4.341, 10.785], [-2.402, 4.01, 11.808], [-0.613, 8.682, 11.112], [-0.141, 0.816, 11.635], [0.065, 4.675, 12.371], [-3.975, 7.754, 11.692], [-4.914, 5.296, 12.743], [1.496, 6.89, 12.632], [-6.59, 8.134, 13.024], [-1.276, 3.282, 14.256], [-1.48, 6.746, 12.794], [0.066, 8.754, 13.731], [-4.374, 7.567, 14.333], [3.687, 6.473, 14.28], [-4.02, 9.91, 13.205], [-2.034, 8.254, 15.003], [0.631, 5.954, 14.721], [-6.083, 5.669, 15.253], [-3.344, 5.264, 15.093], [1.174, 2.519, 15.888], [0.991, 4.963, 17.56], [-4.658, 9.942, 15.791], [-1.388, 5.835, 17.169], [2.782, 7.098, 16.562], [-3.16, 11.219, 18.11], [0.275, 8.552, 16.274], [-1.96, 3.679, 18.551], [-7.493, 8.597, 19.133], [-4.455, 7.116, 16.941], [-0.061, 7.729, 18.887], [-5.578, 11.58, 19.46], [-2.536, 8.743, 17.751]]}}, {"contact_face": "(110)", "contact_strains_percent": [-5.7, -5.9], "area_angstrom2": 45.5, "formula": "Al13As30Ga13Li35", "electron_barrier_eV": 0.2, "hole_barrier_eV": 1.54, "interface_energy_J_per_m2": -2.39, "rough_electron_barriers_at_the_semiconductors_upper_and_lower_faces_from_the_field_in_its_middle_eV": [-0.36, 0.75], "depth_of_the_deepest_atom_whose_bonding_differs_from_the_bulks_angstrom": 4.1, "k_mesh": [6, 4, 1], "largest_force_eV_per_angstrom": 0.113, "relaxation_settled": true, "thickest_mixed_layer_angstrom": 7.8, "contact_atoms": 35, "contact_atoms_over_3.6_angstrom_from_the_semiconductors": 0, "structure_from_the_learned_potential": {"lattice_angstrom": [[0.0, 5.667, 0.0], [-8.029, 0.0, 0.0], [-1.482, -1.695, 40.199]], "species": ["As", "Al", "Li", "Li", "Li", "Li", "As", "Li", "Li", "As", "Li", "Li", "Li", "Li", "Ga", "Ga", "As", "As", "As", "Al", "Li", "Li", "Al", "As", "Ga", "As", "Ga", "As", "Al", "Al", "As", "As", "Ga", "As", "Ga", "As", "Al", "Al", "As", "As", "Ga", "As", "Ga", "As", "Al", "Al", "As", "As", "Ga", "As", "Ga", "As", "As", "As", "Al", "Al", "Ga", "Ga", "As", "Li", "As", "As", "As", "Al", "Al", "Li", "Li", "Li", "Li", "As", "Li", "Li", "As", "Li", "Li", "Li", "Li", "Ga", "As", "Li", "Li", "Li", "Li", "Li", "Li", "Li", "Li", "Li", "Li", "Li", "Li"], "cartesian_positions_angstrom": [[-0.16, 2.24, -16.133], [-4.115, 3.899, -15.839], [-2.78, 1.197, -15.752], [-5.562, 1.102, -15.783], [-0.212, 5.666, -15.073], [-6.595, 3.393, -14.514], [-4.186, 2.259, -13.851], [-1.682, 3.315, -14.122], [-4.806, 4.846, -13.183], [-7.879, 4.813, -12.692], [-6.422, 1.393, -12.703], [-2.183, 6.226, -12.653], [-3.954, 2.845, -11.397], [-0.049, 3.076, -10.861], [-7.998, 5.842, -10.446], [-4.048, 5.467, -10.589], [-2.042, 1.544, -10.194], [-5.963, 1.575, -10.166], [0.002, 4.269, -8.19], [-2.007, 2.801, -8.085], [-2.043, 5.717, -8.228], [-5.984, 5.724, -8.219], [-6.016, 2.816, -8.066], [-4.01, 4.243, -8.115], [-4.015, 0.0, -6.022], [-6.022, 1.422, -6.022], [0.0, 0.0, -6.022], [-2.007, 1.422, -6.022], [-6.022, 2.833, -4.015], [-2.007, 2.833, -4.015], [-4.015, 4.245, -4.015], [0.0, 4.245, -4.015], [-4.015, 0.0, -2.007], [-6.022, 1.422, -2.007], [0.0, 0.0, -2.007], [-2.007, 1.422, -2.007], [-6.022, 2.833, 0.0], [-2.007, 2.833, 0.0], [-4.015, 4.245, 0.0], [0.0, 4.245, 0.0], [-4.015, 0.0, 2.007], [-6.022, 1.422, 2.007], [0.0, 0.0, 2.007], [-2.007, 1.422, 2.007], [-6.022, 2.833, 4.015], [-2.007, 2.833, 4.015], [-4.015, 4.245, 4.015], [0.0, 4.245, 4.015], [-4.015, 0.0, 6.022], [-6.022, 1.422, 6.022], [0.0, 0.0, 6.022], [-2.007, 1.422, 6.022], [-8.01, 4.238, 8.031], [-4.045, 4.234, 8.051], [-1.985, 2.834, 7.996], [-6.054, 2.77, 8.072], [-8.046, 5.583, 10.047], [-3.992, 5.645, 10.082], [-1.97, 1.408, 10.022], [-3.981, 2.868, 10.173], [-6.053, 1.431, 10.272], [-0.132, 4.304, 12.124], [-3.908, 4.304, 12.212], [-1.949, 2.532, 12.291], [-6.059, 3.134, 12.336], [-4.367, 1.012, 12.869], [-2.003, 5.429, 13.734], [-7.541, 6.494, 13.058], [-0.305, 3.128, 14.47], [-5.942, 2.02, 14.616], [-3.151, 2.682, 14.839], [-5.657, 4.871, 15.053], [-1.746, 4.42, 16.077], [-7.68, 3.585, 17.133], [-7.881, 0.662, 16.337], [-4.969, 2.783, 17.015], [-3.602, 0.248, 16.731], [-2.056, 2.423, 17.74], [-5.818, 5.209, 17.795], [-1.546, 5.276, 18.535], [-1.605, 2.508, 20.286], [-4.21, 1.116, 19.297], [-7.221, 1.267, 19.123], [-4.128, 3.94, 19.44], [-7.001, 4.077, 19.793], [-3.18, 2.236, 22.964], [-2.99, 5.266, 21.948], [-5.565, 3.585, 22.131], [-8.084, 2.265, 22.907], [-5.728, 6.539, 21.784], [-8.478, 5.258, 21.954]]}, "structure_relaxed_in_r2scan": {"lattice_angstrom": [[0.0, 5.667, 0.0], [-8.029, 0.0, 0.0], [-1.567, -1.775, 40.783]], "species": ["As", "Al", "Li", "Li", "Li", "Li", "As", "Li", "Li", "As", "Li", "Li", "Li", "Li", "Ga", "Ga", "As", "As", "As", "Al", "Li", "Li", "Al", "As", "Ga", "As", "Ga", "As", "Al", "Al", "As", "As", "Ga", "As", "Ga", "As", "Al", "Al", "As", "As", "Ga", "As", "Ga", "As", "Al", "Al", "As", "As", "Ga", "As", "Ga", "As", "As", "As", "Al", "Al", "Ga", "Ga", "As", "Li", "As", "As", "As", "Al", "Al", "Li", "Li", "Li", "Li", "As", "Li", "Li", "As", "Li", "Li", "Li", "Li", "Ga", "As", "Li", "Li", "Li", "Li", "Li", "Li", "Li", "Li", "Li", "Li", "Li", "Li"], "cartesian_positions_angstrom": [[-0.136, 2.657, -16.695], [-4.112, 4.202, -16.253], [-2.72, 1.702, -16.171], [-5.598, 1.389, -15.958], [-0.235, 6.005, -15.832], [-6.631, 3.78, -15.012], [-4.103, 2.75, -14.132], [-1.55, 3.801, -14.596], [-4.977, 5.228, -13.495], [-7.718, 5.441, -13.403], [-6.305, 1.968, -12.922], [-2.034, 6.759, -12.953], [-3.936, 3.464, -11.53], [-0.034, 3.629, -11.231], [-7.956, 6.154, -10.932], [-4.043, 6.129, -10.894], [-2.022, 2.072, -10.427], [-5.982, 2.068, -10.365], [-0.006, 4.203, -7.915], [-2.045, 2.847, -8.074], [-1.745, 5.518, -9.167], [-6.25, 5.647, -8.907], [-5.973, 2.904, -8.043], [-3.998, 4.417, -8.14], [-4.015, 0.0, -6.022], [-6.022, 1.422, -6.022], [0.0, 0.0, -6.022], [-2.007, 1.422, -6.022], [-6.022, 2.833, -4.015], [-2.007, 2.833, -4.015], [-4.015, 4.245, -4.015], [0.0, 4.245, -4.015], [-4.015, 0.0, -2.007], [-6.022, 1.422, -2.007], [0.0, 0.0, -2.007], [-2.007, 1.422, -2.007], [-6.022, 2.833, 0.0], [-2.007, 2.833, 0.0], [-4.015, 4.245, 0.0], [0.0, 4.245, 0.0], [-4.015, 0.0, 2.007], [-6.022, 1.422, 2.007], [0.0, 0.0, 2.007], [-2.007, 1.422, 2.007], [-6.022, 2.833, 4.015], [-2.007, 2.833, 4.015], [-4.015, 4.245, 4.015], [0.0, 4.245, 4.015], [-4.015, 0.0, 6.022], [-6.022, 1.422, 6.022], [0.0, 0.0, 6.022], [-2.007, 1.422, 6.022], [-8.018, 4.252, 8.034], [-4.036, 4.234, 8.033], [-1.978, 2.823, 8.024], [-6.06, 2.78, 8.076], [-8.036, 5.594, 10.076], [-4.004, 5.644, 10.089], [-1.972, 1.423, 10.068], [-3.992, 2.878, 10.169], [-6.065, 1.455, 10.234], [-0.138, 4.318, 12.132], [-3.968, 4.278, 12.177], [-1.968, 2.584, 12.354], [-6.105, 3.053, 12.393], [-4.407, 0.956, 12.963], [-2.166, 5.17, 13.774], [-7.794, 6.401, 13.521], [-0.17, 3.318, 14.558], [-5.932, 2.04, 14.661], [-2.656, 2.174, 15.096], [-5.61, 5.037, 15.298], [-1.842, 4.346, 16.11], [-7.607, 3.48, 17.192], [-8.155, 0.583, 16.576], [-4.278, 3.278, 17.027], [-3.51, 0.294, 16.984], [-1.916, 2.293, 17.952], [-5.828, 5.169, 17.93], [-1.62, 4.958, 18.772], [-1.7, 2.365, 20.497], [-4.277, 1.187, 19.32], [-7.376, 1.196, 19.195], [-4.17, 3.989, 19.772], [-7.036, 4.041, 19.942], [-3.335, 2.457, 23.02], [-2.939, 5.513, 22.01], [-5.653, 3.96, 22.474], [-8.078, 2.483, 23.005], [-5.694, 6.852, 21.874], [-8.366, 5.507, 22.143]]}}, {"contact_face": "(110)", "contact_strains_percent": [0.0, -0.2], "area_angstrom2": 68.3, "formula": "Al19As45Ga19Li47", "electron_barrier_eV": 0.25, "hole_barrier_eV": 1.49, "interface_energy_J_per_m2": -2.33, "rough_electron_barriers_at_the_semiconductors_upper_and_lower_faces_from_the_field_in_its_middle_eV": [0.44, 0.06], "depth_of_the_deepest_atom_whose_bonding_differs_from_the_bulks_angstrom": 4.0, "k_mesh": [4, 4, 1], "largest_force_eV_per_angstrom": 0.036, "relaxation_settled": true, "thickest_mixed_layer_angstrom": 5.6, "contact_atoms": 47, "contact_atoms_over_3.6_angstrom_from_the_semiconductors": 1, "structure_from_the_learned_potential": {"lattice_angstrom": [[4.015, 5.667, 0.0], [-8.029, 5.667, 0.0], [1.57, 0.044, 38.512]], "species": ["As", "Ga", "Li", "Li", "Li", "Li", "Li", "Li", "Li", "Li", "Li", "As", "As", "Li", "As", "Li", "Li", "Li", "Li", "Li", "Al", "Al", "As", "Al", "As", "As", "As", "As", "As", "Ga", "Ga", "Ga", "Al", "Al", "Al", "As", "As", "As", "Ga", "As", "Ga", "As", "Ga", "As", "Al", "Al", "Al", "As", "As", "As", "Ga", "As", "Ga", "As", "Ga", "As", "Al", "Al", "Al", "As", "As", "As", "Ga", "As", "Ga", "As", "Ga", "As", "Al", "Al", "Al", "As", "As", "As", "Ga", "As", "Ga", "As", "Ga", "As", "As", "As", "As", "Al", "Al", "Al", "Ga", "Ga", "Ga", "As", "Li", "As", "As", "Li", "Li", "Li", "Li", "Li", "As", "Li", "Li", "As", "Li", "As", "Li", "Li", "Li", "Li", "Al", "Li", "Li", "Li", "As", "As", "Li", "Li", "Li", "Li", "Li", "Li", "Li", "Li", "Li", "Li", "Li", "Li", "Li", "Li", "Li", "Li"], "cartesian_positions_angstrom": [[-0.051, 4.414, -17.24], [-3.556, 10.531, -17.85], [2.112, 5.829, -16.862], [-2.61, 8.078, -16.514], [0.186, 1.63, -16.179], [-5.607, 8.913, -16.632], [-2.291, 3.315, -16.58], [-5.648, 5.674, -16.082], [-0.249, 6.426, -15.686], [-0.226, 3.595, -14.612], [-3.752, 9.061, -14.394], [-5.989, 7.772, -14.451], [-2.009, 1.715, -14.515], [-4.14, 3.246, -14.4], [-2.011, 7.262, -14.152], [-7.848, 6.473, -13.461], [2.043, 4.854, -13.84], [-4.221, 6.274, -13.619], [0.154, 6.613, -13.001], [-2.06, 5.678, -12.197], [-1.962, 2.831, -12.164], [-2.054, 8.574, -12.061], [-4.031, 10.028, -12.068], [-5.954, 8.486, -12.044], [0.061, 4.269, -12.07], [-4.025, 4.252, -12.067], [2.018, 7.087, -10.119], [-6.007, 7.058, -10.064], [-2.013, 7.1, -10.046], [-4.014, 11.33, -10.004], [-4.02, 5.629, -9.985], [0.019, 5.656, -9.98], [-2.006, 2.813, -8.046], [-6.013, 8.487, -8.031], [-2.014, 8.508, -8.003], [-4.019, 9.907, -8.029], [0.003, 4.223, -8.024], [-4.008, 4.218, -8.015], [-4.015, 5.667, -6.022], [-2.007, 7.089, -6.022], [4.015, 5.667, -6.022], [-6.022, 7.089, -6.022], [0.0, 5.667, -6.022], [-2.007, 1.422, -6.022], [-2.007, 8.5, -4.015], [2.007, 2.833, -4.015], [-2.007, 2.833, -4.015], [-4.015, 4.245, -4.015], [-4.015, 9.911, -4.015], [0.0, 4.245, -4.015], [-4.015, 5.667, -2.007], [-2.007, 7.089, -2.007], [4.015, 5.667, -2.007], [-6.022, 7.089, -2.007], [0.0, 5.667, -2.007], [-2.007, 1.422, -2.007], [-2.007, 8.5, 0.0], [-6.022, 8.5, 0.0], [-2.007, 2.833, 0.0], [-4.015, 4.245, 0.0], [-4.015, 9.911, 0.0], [0.0, 4.245, 0.0], [-4.015, 5.667, 2.007], [-2.007, 7.089, 2.007], [4.015, 5.667, 2.007], [-6.022, 7.089, 2.007], [0.0, 5.667, 2.007], [-2.007, 1.422, 2.007], [-2.007, 8.5, 4.015], [-6.022, 8.5, 4.015], [-2.007, 2.833, 4.015], [-4.015, 4.245, 4.015], [-4.015, 9.911, 4.015], [0.0, 4.245, 4.015], [-4.015, 5.667, 6.022], [-2.007, 7.089, 6.022], [4.015, 5.667, 6.022], [-6.022, 7.089, 6.022], [0.0, 5.667, 6.022], [-2.007, 1.422, 6.022], [-0.009, 4.258, 8.022], [-4.038, 9.911, 8.048], [-3.995, 4.258, 8.107], [-1.982, 8.496, 8.023], [-2.007, 2.807, 8.039], [-6.062, 8.461, 8.023], [-0.034, 5.577, 10.151], [-4.092, 11.381, 10.069], [-3.908, 5.709, 10.13], [1.982, 7.19, 10.16], [-4.09, 8.613, 10.193], [-1.947, 7.196, 10.133], [-6.03, 7.074, 10.139], [0.107, 3.032, 10.487], [-1.661, 9.487, 11.19], [-1.993, 3.436, 11.77], [1.58, 5.377, 12.149], [-5.919, 8.553, 12.266], [-3.979, 10.08, 12.265], [-1.222, 5.661, 12.592], [-3.097, 7.474, 12.581], [-3.861, 4.862, 12.592], [-6.192, 6.01, 12.948], [0.035, 3.546, 13.466], [0.284, 8.012, 13.433], [-0.713, 1.142, 13.769], [-1.78, 9.552, 14.153], [-1.93, 4.314, 14.864], [0.677, 5.551, 14.923], [-4.754, 9.935, 14.682], [-4.079, 6.198, 14.863], [0.756, 2.608, 15.657], [-1.574, 7.078, 14.929], [-6.544, 5.752, 15.776], [-2.808, 8.874, 16.591], [-1.855, 5.978, 17.272], [0.31, 7.656, 16.703], [1.057, 4.648, 17.7], [-5.296, 7.58, 17.221], [-4.627, 4.753, 17.492], [-1.463, 3.159, 18.091], [-1.02, 0.531, 16.583], [-4.64, 9.701, 19.466], [-4.126, 6.559, 19.704], [-0.746, 5.46, 20.17], [0.997, 2.419, 19.778], [-7.027, 5.758, 18.333], [-1.929, 8.313, 19.333], [-3.46, 3.886, 20.066], [1.729, 6.652, 19.709]]}, "structure_relaxed_in_r2scan": {"lattice_angstrom": [[4.015, 5.667, 0.0], [-8.029, 5.667, 0.0], [1.508, 0.098, 38.539]], "species": ["As", "Ga", "Li", "Li", "Li", "Li", "Li", "Li", "Li", "Li", "Li", "As", "As", "Li", "As", "Li", "Li", "Li", "Li", "Li", "Al", "Al", "As", "Al", "As", "As", "As", "As", "As", "Ga", "Ga", "Ga", "Al", "Al", "Al", "As", "As", "As", "Ga", "As", "Ga", "As", "Ga", "As", "Al", "Al", "Al", "As", "As", "As", "Ga", "As", "Ga", "As", "Ga", "As", "Al", "Al", "Al", "As", "As", "As", "Ga", "As", "Ga", "As", "Ga", "As", "Al", "Al", "Al", "As", "As", "As", "Ga", "As", "Ga", "As", "Ga", "As", "As", "As", "As", "Al", "Al", "Al", "Ga", "Ga", "Ga", "As", "Li", "As", "As", "Li", "Li", "Li", "Li", "Li", "As", "Li", "Li", "As", "Li", "As", "Li", "Li", "Li", "Li", "Al", "Li", "Li", "Li", "As", "As", "Li", "Li", "Li", "Li", "Li", "Li", "Li", "Li", "Li", "Li", "Li", "Li", "Li", "Li", "Li", "Li"], "cartesian_positions_angstrom": [[-0.002, 4.324, -17.202], [-3.556, 10.452, -17.624], [2.073, 5.831, -16.951], [-2.597, 7.987, -16.515], [0.164, 1.597, -16.175], [-5.637, 8.912, -16.628], [-2.292, 3.24, -16.627], [-5.571, 5.754, -16.099], [-0.286, 6.46, -15.814], [-0.246, 3.611, -14.652], [-3.72, 9.112, -14.492], [-5.992, 7.786, -14.412], [-2.022, 1.752, -14.466], [-4.184, 3.278, -14.494], [-2.012, 7.263, -14.115], [-7.846, 6.452, -13.499], [2.06, 4.855, -13.982], [-4.218, 6.264, -13.647], [0.146, 6.585, -13.065], [-2.059, 5.671, -12.211], [-1.971, 2.828, -12.18], [-2.058, 8.575, -12.071], [-4.037, 10.022, -12.058], [-5.961, 8.503, -12.064], [0.052, 4.266, -12.045], [-4.031, 4.249, -12.042], [2.009, 7.104, -10.102], [-6.014, 7.075, -10.056], [-2.02, 7.107, -10.034], [-4.023, 11.343, -10.021], [-4.031, 5.634, -9.996], [0.015, 5.659, -9.989], [-2.011, 2.817, -8.053], [-6.014, 8.492, -8.041], [-2.018, 8.51, -8.013], [-4.019, 9.921, -8.027], [-0.001, 4.234, -8.015], [-4.013, 4.231, -8.006], [-4.015, 5.667, -6.022], [-2.007, 7.089, -6.022], [4.015, 5.667, -6.022], [-6.022, 7.089, -6.022], [0.0, 5.667, -6.022], [-2.007, 1.422, -6.022], [-2.007, 8.5, -4.015], [2.007, 2.833, -4.015], [-2.007, 2.833, -4.015], [-4.015, 4.245, -4.015], [-4.015, 9.911, -4.015], [0.0, 4.245, -4.015], [-4.015, 5.667, -2.007], [-2.007, 7.089, -2.007], [4.015, 5.667, -2.007], [-6.022, 7.089, -2.007], [0.0, 5.667, -2.007], [-2.007, 1.422, -2.007], [-2.007, 8.5, 0.0], [-6.022, 8.5, 0.0], [-2.007, 2.833, 0.0], [-4.015, 4.245, 0.0], [-4.015, 9.911, 0.0], [0.0, 4.245, 0.0], [-4.015, 5.667, 2.007], [-2.007, 7.089, 2.007], [4.015, 5.667, 2.007], [-6.022, 7.089, 2.007], [0.0, 5.667, 2.007], [-2.007, 1.422, 2.007], [-2.007, 8.5, 4.015], [-6.022, 8.5, 4.015], [-2.007, 2.833, 4.015], [-4.015, 4.245, 4.015], [-4.015, 9.911, 4.015], [0.0, 4.245, 4.015], [-4.015, 5.667, 6.022], [-2.007, 7.089, 6.022], [4.015, 5.667, 6.022], [-6.022, 7.089, 6.022], [0.0, 5.667, 6.022], [-2.007, 1.422, 6.022], [-0.018, 4.294, 8.014], [-4.038, 9.926, 8.029], [-4.003, 4.28, 8.087], [-1.992, 8.51, 8.024], [-1.999, 2.831, 8.04], [-6.08, 8.494, 8.021], [-0.075, 5.616, 10.186], [-4.102, 11.414, 10.068], [-3.932, 5.732, 10.142], [1.97, 7.212, 10.115], [-4.097, 8.638, 10.219], [-1.978, 7.235, 10.107], [-6.046, 7.115, 10.102], [0.112, 3.054, 10.687], [-1.683, 9.519, 11.231], [-2.054, 3.413, 11.784], [1.539, 5.319, 12.169], [-5.857, 8.479, 12.381], [-4.001, 10.121, 12.239], [-1.22, 5.585, 12.701], [-3.045, 7.515, 12.657], [-3.869, 4.917, 12.566], [-6.239, 5.981, 13.169], [-0.008, 3.432, 13.46], [0.352, 7.988, 13.526], [-0.841, 1.092, 13.765], [-1.624, 9.506, 14.272], [-1.812, 4.191, 15.081], [0.716, 5.495, 14.863], [-4.616, 9.902, 14.729], [-4.029, 6.213, 14.934], [0.854, 2.505, 15.574], [-1.53, 7.039, 14.917], [-6.477, 5.646, 15.855], [-2.842, 8.796, 16.61], [-1.853, 6.008, 17.258], [0.311, 7.598, 16.69], [1.024, 4.573, 17.583], [-5.303, 7.551, 17.2], [-4.529, 4.643, 17.368], [-1.528, 3.151, 18.131], [-0.911, 0.494, 16.667], [-4.729, 9.644, 19.443], [-4.121, 6.525, 19.697], [-0.719, 5.494, 20.206], [0.92, 2.465, 19.776], [-6.878, 5.69, 18.446], [-1.892, 8.331, 19.339], [-3.466, 3.858, 20.197], [1.722, 6.618, 19.714]]}}], "notes_on_the_results": {"notes": ["in cells 1, 2 and 3 the two interfaces together are rich in the semiconductor's anions, as the search could choose among a face's endings and add atoms; a real contact with fewer to draw on could have another barrier", "in cells 1 and 2 none of the contact's atoms is clear of the semiconductor's, so the Fermi level is the reacted layer's, which needn't be a metal", "at electron barriers under 0.18 eV the Fermi level is inside r²SCAN's own conduction band, whose electrons may hold the barrier up", "in all of its cells the two crystals have mixed, so the interface isn't abrupt: the barrier there is that of the mixed layer found, and not of the contact's own crystal and face, and the interface energy includes the heat of that reaction, as far as this thin cell and short search let it go", "the search could add or remove atoms at the chemical potentials given, as if from a reservoir, and the interface energy includes what that gained; had the two crystals been their only source, with pure elements left over or the alloy's proportions shifted, the same cells would give −2.04 J/m², or less if those elements reacted in turn", "in cells 1, 2 and 3 the thin contact has sheared, changed its structure or lost its order, as most atoms in its middle have left its crystal's sites, and the interface energy includes what that gained"]}, "run_times": ["structure search with the learned potential PET-MAD, 4 runs (91 to 172 atoms): 508 to 872 s each on 16 vCPUs (AMD EPYC).", "r²SCAN relaxation in our DFT code, 3 runs (91 to 130 atoms): 130 to 287 s each on 16 vCPUs (AMD EPYC).", "r²SCAN single point in our DFT code (123 atoms): 620 s on 16 vCPUs (Intel Xeon).", "r²SCAN single point in our DFT code, 2 runs (91 to 130 atoms): 95 to 180 s each on 16 vCPUs (AMD EPYC)."]}